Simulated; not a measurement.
{"formula": "CaBi2O(PO4)2", "space_group": "Pnma", "property": "electric field gradients and quadrupole couplings", "method": {"name": "r²SCAN", "program": "dft", "known_error": "In our tests on 74 crystals, 83 quadrupole couplings of various elements lay typically 10% from the measured ones, and within 25% four times in five, though small ones can be far off."}, "notes": ["The gradients are for atoms at rest. Vzz is the tensor's principal value of largest size. A coupling is the size of eQVzz/h, for the isotope's tabulated quadrupole moment Q (Stone, IAEA, INDC(NDS)-0833, 2021, and for Bi arXiv:2503.19488). A site's number counts its element's sites in the structure's order. The gradients are calculated with harder PAW data than usual, which can change the gradients at elements other than Bi by about a tenth.", "Spin–orbit coupling is left out, which can move the gradients at and beside Bi. In our tests it moved some heavy elements' by next to nothing, and Bi's in Bi₂Se₃ by over half.", "The remaining notes are on the crystal's structure and ground state.", "With spin–orbit coupling a gap in r²SCAN is usually too narrow, so it needn't be nearer the real one than the gap without."], "caution": "The crystal's structure or ground state is in some doubt; see the notes after the results.", "values": {"sites": {"Ca": {"Vzz_1e21_V_per_m2": -4.1, "asymmetry": 0.16, "isotope": "43Ca", "quadrupole_coupling_size_MHz": 4.05, "highest_NQR_line_MHz": 0.865}, "Bi1": {"Vzz_1e21_V_per_m2": -40.4, "asymmetry": 0.68, "Vzz_axis": "towards a neighbouring O", "isotope": "209Bi", "quadrupole_coupling_size_MHz": 412, "highest_NQR_line_MHz": 66.0}, "Bi2": {"Vzz_1e21_V_per_m2": -49.4, "asymmetry": 0.3, "Vzz_axis": "towards a neighbouring O", "isotope": "209Bi", "quadrupole_coupling_size_MHz": 504, "highest_NQR_line_MHz": 83.5}, "P1": {"Vzz_1e21_V_per_m2": 1.23, "asymmetry": 0.12}, "P2": {"Vzz_1e21_V_per_m2": 2.7, "asymmetry": 0.75}, "O1": {"Vzz_1e21_V_per_m2": 5.35, "asymmetry": 0.58, "isotope": "17O", "quadrupole_coupling_size_MHz": 3.31, "highest_NQR_line_MHz": 0.939}, "O2": {"Vzz_1e21_V_per_m2": 7.75, "asymmetry": 0.73, "isotope": "17O", "quadrupole_coupling_size_MHz": 4.8, "highest_NQR_line_MHz": 1.33}, "O3": {"Vzz_1e21_V_per_m2": 8.46, "asymmetry": 0.21, "isotope": "17O", "quadrupole_coupling_size_MHz": 5.24, "highest_NQR_line_MHz": 1.56}, "O4": {"Vzz_1e21_V_per_m2": 7.66, "asymmetry": 0.02, "isotope": "17O", "quadrupole_coupling_size_MHz": 4.74, "highest_NQR_line_MHz": 1.42}, "O5": {"Vzz_1e21_V_per_m2": 8.04, "asymmetry": 0.66, "isotope": "17O", "quadrupole_coupling_size_MHz": 4.98, "highest_NQR_line_MHz": 1.39}, "O6": {"Vzz_1e21_V_per_m2": 8.67, "asymmetry": 0.6, "isotope": "17O", "quadrupole_coupling_size_MHz": 5.36, "highest_NQR_line_MHz": 1.52}, "O7": {"Vzz_1e21_V_per_m2": 8.46, "asymmetry": 0.61, "isotope": "17O", "quadrupole_coupling_size_MHz": 5.23, "highest_NQR_line_MHz": 1.48}}}, "structure": {"cell": {"a": 15.967, "b": 7.074, "c": 7.006}, "sites": [["Ca", "4c", 0.2208, 0.25, 0.0738], ["Bi", "4a", 0, 0, 0], ["Bi", "4c", 0.1156, 0.25, 0.592], ["P", "4c", 0.3056, 0.25, 0.5775], ["P", "4c", 0.4167, 0.25, 0.0896], ["O", "4c", 0.0811, 0.25, 0.8887], ["O", "4c", 0.243, 0.25, 0.7483], ["O", "4c", 0.2497, 0.25, 0.3992], ["O", "4c", 0.4678, 0.25, 0.9061], ["O", "4c", 0.4807, 0.25, 0.2628], ["O", "8d", 0.1414, 0.5677, 0.0877], ["O", "8d", 0.141, 0.577, 0.6046]], "relaxed_in": "r²SCAN", "starting_structure": "a calculated one from the Materials Project"}, "ground_state": {"method": "r²SCAN", "program": "dft", "energy_above_hull_meV_per_atom": 70, "magnetic_order": "none"}, "notes_on_the_results": {"notes": ["By Löwdin's projections, Bi1's p orbital along the axis of Vzz holds 0.54 electrons, and the two across it 0.46 each on average; Bi2's p orbital along the axis of Vzz holds 0.59 electrons, and the two across it 0.47 each on average. These counts move charge from anions to cations, so they compare only between sites with like neighbours, and to about 0.03 electron. In our tests an imbalance of under 0.2 electron followed the gradient poorly.", "The remaining notes are on the crystal's structure and ground state.", "The ground state's band edges weren't searched for again with spin–orbit coupling, so its gap with that may be too wide.", "Without spin–orbit coupling, a wide gap in r²SCAN of an oxide of Bi is typically within about 10% of the measured edge of absorption."]}, "run_times": {"this_property": ["r²SCAN single point with electric field gradients (56 atoms, 60 k-points, 800 eV cutoff): 42 s on 16 vCPUs (AMD EPYC).", "r²SCAN single point (56 atoms, 60 k-points): 26 s on 16 vCPUs (AMD EPYC).", "Together these used 18 vCPU-minutes."]}}